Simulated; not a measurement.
{"material": "amorphous Ge₄₁Te₅₉", "family": "infrared chalcogenide glasses", "design": {"base": "Ge", "second": "Te", "second_percent": 59, "third": null, "third_percent": 0, "fourth": null, "fourth_percent": 0}, "nominal_atomic_percent": {"Ge": 41.0, "Te": 59.0}, "method": "One cell of this glass, which learned potentials quenched from the melt and DFT then relaxed. One cell's values scatter about the glass's. The melts were cooled under a load, which was chosen to bring six trial glasses near their measured densities. So fast a quench leaves more disorder than a real glass has, and the composition may really crystallise or unmix. VASP then calculated the cells in r²SCAN+rVV10 at one k-point, without spin. A cell counts as relaxed if no force is over 0.15 eV/Å. A learned potential proposes how the ions follow a strain or a field, and directions in which it slides are pinned. That can leave one cell's modulus a fifth too high. The moduli are Voigt's averages, an upper bound. Neighbours are counted within 0.4 Å of the sum of their covalent radii but not across four-membered rings, and their means are over the atoms. The mean bond length averages each kind of bond's median. The formation energy is from the elements' crystals and molecules, whose runs had their own cutoff and k-meshes, with no correction. The electrons' responses are plain r²SCAN's. The spectrum is of independent electrons on a finer mesh, with the empty bands raised by HSE06's shift. Tauc's line is fitted where α is 100,000 to 400,000 per cm. The index is at 1550 nm, from that spectrum alone. The index leaves out the defects' absorption, below the Tauc gap or under 0.25 eV in r²SCAN. A nearly gapless cell's index can be a fifth from the others'.", "check_against_measurements": {"summary": "Against measurements on chalcogenide films and glasses, this method's mean error, and its root-mean-square error in a change, were: density 3% low and 4% (32 cases, and 1 with no value); Young's modulus 14% low and 20% (32 cases); index 7% high and 11% (18 cases); dielectric constant κ 4% high and 24% (8 cases, and 2 with no value); Tauc gap 22% low and 29% (27 cases). Over amorphous materials of all sorts, they were 1% high and 2% for 50 bond lengths, and 1% high and 13% for 53 coordination numbers. Between like materials the Tauc gap did no better than predicting no change. There were too few cases to judge dielectric constant κ. No formation energy or thermal conductivity was compared.", "properties": {"density": {"bar": "met", "least_change_taken_as_resolved": "10%"}, "Young's modulus": {"bar": "missed, with an error in a change of 20%, against a bar of 13% and 44% for predicting no change", "least_change_taken_as_resolved": "22%"}, "refractive index": {"bar": "missed, with an error in a change of 11%, against a bar of 3.5% and 22% for predicting no change", "least_change_taken_as_resolved": "13%"}, "mean bond length": {"bar": "missed, with an error in a change of 2.7% among films, against a bar of 2% and 22% for predicting no change", "least_change_taken_as_resolved": "4%"}, "mean coordination number": {"bar": "missed, with an error in a change of 13% (15% among films), against a bar of 10% and 69% for predicting no change", "least_change_taken_as_resolved": "17%"}}, "failed": {"Tauc gap, between like materials": "an error in a change of 29%, against a bar of 9% and 24% for predicting no change"}}, "atoms_in_the_cell": {"Ge": 41, "Te": 59}, "density_g_per_cm3": 5.53, "youngs_modulus_gpa": 27.387, "mean_coordination": 2.82, "mean_bond_length_angstrom": 2.704, "formation_energy_ev_per_atom": 0.055, "refractive_index": 4.851, "tauc_gap_ev": 0.386, "bulk_modulus_gpa": 21.323, "shear_modulus_gpa": 10.649, "electronic_dielectric_constant": 17.704, "hse06_gap_between_levels_at_gamma_ev": 0.638, "failures": [], "structure_from_the_learned_potential": {"cubic_cell_side_angstrom": 14.603, "positions_angstrom": {"Ge": [[11.005, 3.259, 10.698], [1.367, 11.583, 8.312], [6.724, 14.173, 6.992], [14.322, 5.415, 9.471], [2.447, 11.82, 0.398], [8.76, 6.108, 4.455], [0.745, 7.899, 14.59], [10.999, 8.649, 5.981], [7.967, 8.922, 11.983], [11.58, 7.517, 8.333], [7.355, 7.892, 8.733], [7.217, 9.104, 3.131], [4.206, 9.778, 10.802], [10.389, 12.744, 4.62], [3.309, 11.553, 2.922], [10.594, 1.936, 3.544], [4.133, 3.164, 7.838], [2.004, 7.825, 4.52], [7.155, 14.468, 3.4], [10.228, 5.671, 11.098], [9.825, 0.645, 14.133], [13.697, 10.131, 4.068], [11.655, 9.651, 12.233], [1.912, 4.421, 0.511], [7.217, 11.549, 0.446], [5.067, 5.795, 3.297], [1.147, 1.182, 7.436], [13.097, 3.121, 14.165], [5.441, 3.893, 14.218], [0.809, 10.456, 11.801], [8.888, 12.578, 10.958], [12.621, 13.122, 11.19], [13.416, 14.143, 5.57], [9.512, 1.391, 9.813], [2.882, 0.928, 13.816], [12.074, 3.618, 6.848], [2.663, 0.083, 5.902], [11.378, 0.584, 1.588], [9.359, 3.136, 0.135], [2.217, 5.817, 10.133], [5.482, 6.873, 6.995]], "Te": [[10.286, 0.558, 5.755], [4.6, 8.322, 4.835], [5.797, 10.206, 8.394], [8.009, 2.035, 7.682], [7.841, 0.486, 11.571], [13.324, 9.676, 14.579], [10.808, 12.208, 13.061], [3.757, 12.623, 7.038], [3.925, 6.01, 0.016], [14.35, 13.819, 8.279], [9.558, 8.276, 13.985], [11.686, 11.246, 6.338], [14.603, 12.49, 13.871], [2.227, 2.363, 9.459], [4.463, 1.902, 5.487], [13.407, 2.925, 9.649], [7.38, 6.658, 2.079], [12.723, 6.745, 11.115], [1.641, 5.224, 4.36], [10.812, 13.837, 9.099], [11.698, 4.207, 4.126], [9.261, 10.19, 1.504], [13.188, 10.737, 10.004], [7.744, 4.584, 13.242], [4.549, 13.991, 3.13], [1.984, 8.508, 9.754], [2.826, 9.565, 13.618], [12.04, 12.886, 2.599], [11.945, 8.096, 3.591], [13.494, 5.964, 7.001], [14.204, 2.288, 5.623], [13.796, 1.565, 1.515], [1.094, 13.675, 4.113], [4.382, 2.433, 12.346], [1.251, 9.116, 2.382], [3.096, 5.608, 7.492], [4.188, 13.32, 13.758], [6.261, 3.539, 9.329], [6.729, 11.219, 12.447], [6.165, 7.226, 11.228], [7.948, 12.005, 4.169], [11.322, 4.925, 0.089], [7.972, 12.021, 8.254], [0.578, 4.101, 12.915], [6.496, 4.859, 5.54], [11.879, 1.48, 12.521], [0.7, 0.401, 12.583], [0.597, 9.211, 6.176], [8.353, 8.578, 5.741], [0.108, 5.419, 2.086], [8.466, 3.312, 2.663], [2.575, 12.147, 10.667], [4.956, 14.262, 8.98], [7.448, 14.129, 0.733], [2.667, 2.123, 1.624], [9.617, 9.373, 10.03], [5.602, 2.779, 1.999], [5.216, 10.144, 1.431], [9.726, 5.551, 8.406]]}}, "structure_relaxed_by_dft": {"cubic_cell_side_angstrom": 14.667, "positions_angstrom": {"Ge": [[11.026, 3.171, 10.795], [1.668, 11.426, 8.026], [6.111, 14.119, 7.531], [14.474, 5.252, 9.668], [2.496, 11.875, 0.283], [8.702, 6.307, 4.598], [0.44, 8.013, 14.656], [10.997, 8.557, 5.956], [7.951, 8.9, 12.129], [11.885, 7.576, 8.313], [7.497, 7.851, 8.711], [6.887, 9.295, 3.119], [4.332, 9.633, 10.863], [10.414, 12.779, 4.645], [3.316, 11.448, 2.77], [10.605, 2.089, 3.815], [4.273, 3.003, 7.843], [1.868, 7.89, 4.493], [7.316, 0.007, 3.044], [10.359, 5.712, 11.081], [9.957, 1.298, 0.118], [13.453, 10.168, 3.985], [11.58, 9.729, 12.554], [1.824, 4.497, 0.55], [6.653, 11.711, 0.456], [4.981, 5.944, 3.446], [1.318, 0.898, 7.323], [13.14, 3.09, 14.292], [5.449, 4.155, 14.337], [0.93, 11.201, 11.792], [8.969, 12.305, 10.779], [12.646, 13.165, 11.212], [13.614, 14.236, 5.362], [9.622, 1.282, 9.755], [3.046, 1.02, 13.827], [12.237, 3.586, 7.04], [2.844, 14.575, 5.696], [11.515, 0.76, 1.947], [9.392, 3.675, 0.419], [2.39, 5.739, 10.238], [5.339, 6.846, 7.188]], "Te": [[10.375, 0.517, 5.892], [4.417, 8.374, 5.037], [5.756, 10.034, 8.403], [8.151, 2.009, 7.666], [7.893, 0.251, 11.52], [13.227, 9.919, 0.135], [10.806, 12.306, 13.037], [3.915, 12.406, 6.665], [3.784, 6.173, 0.091], [14.528, 13.556, 7.989], [9.522, 8.414, 14.211], [11.715, 11.198, 6.315], [0.057, 12.795, 13.819], [2.543, 1.798, 9.42], [4.575, 1.881, 5.454], [13.465, 2.753, 9.869], [7.313, 6.822, 2.199], [12.876, 6.694, 11.19], [1.669, 5.251, 4.312], [10.88, 13.721, 9.038], [11.862, 4.25, 4.328], [8.893, 10.439, 1.492], [13.494, 10.638, 10.329], [7.787, 4.907, 13.394], [4.778, 13.885, 2.829], [2.186, 8.34, 9.606], [2.423, 9.649, 13.361], [11.915, 12.923, 2.487], [11.72, 8.114, 3.465], [13.745, 5.886, 7.165], [14.425, 2.276, 5.737], [13.972, 1.441, 1.505], [1.177, 13.821, 3.82], [4.648, 2.55, 12.439], [1.133, 9.252, 2.348], [3.063, 5.343, 7.585], [4.242, 13.392, 13.65], [6.422, 3.677, 9.217], [6.743, 11.215, 12.443], [6.146, 7.182, 11.388], [7.927, 12.228, 4.091], [11.543, 5.134, 0.103], [7.747, 11.979, 8.093], [0.544, 4.059, 12.98], [6.481, 4.982, 5.621], [11.696, 1.369, 12.78], [0.814, 0.547, 12.56], [0.292, 9.222, 6.093], [8.319, 8.741, 5.892], [14.64, 5.421, 2.151], [8.476, 3.499, 2.906], [2.86, 12.245, 10.375], [5.479, 14.603, 10.157], [7.95, 14.331, 0.392], [2.755, 2.192, 1.619], [9.62, 9.274, 10.117], [5.583, 2.927, 1.999], [4.87, 9.736, 1.197], [9.993, 5.618, 8.369]]}}, "run_times": ["melt and quench on a learned NEP in LAMMPS, and an anneal on PET-MAD-S 1.6, 6 runs (100 atoms): 1,029 to 1,489 s each on 4 vCPUs (AMD EPYC).", "r²SCAN+rVV10 relaxation in VASP, 5 runs (100 atoms): 427 to 947 s each on 16 vCPUs (AMD EPYC).", "r²SCAN response to a field in VASP, 2 runs (100 atoms): 2,420 to 4,039 s each on 16 vCPUs (AMD EPYC, Intel Xeon).", "r²SCAN+rVV10 force constants in VASP, 2 runs (100 atoms): 514 to 825 s each on 16 vCPUs (AMD EPYC).", "r²SCAN+rVV10 elastic constants in VASP, 5 runs (100 atoms): 837 to 1,385 s each on 16 vCPUs (AMD EPYC, Intel Xeon).", "HSE06 levels in VASP, 3 runs (100 atoms): 156 to 191 s each on 16 vCPUs (AMD EPYC, Intel Xeon).", "r²SCAN optical spectrum in VASP, 3 runs (100 atoms): 464 to 550 s each on 16 vCPUs (AMD EPYC, Intel Xeon).", "r²SCAN response to a field in VASP, with no result: 56 s on 16 vCPUs (Intel Xeon)."]}